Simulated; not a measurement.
{"formula": "In2SnSe", "space_group": "I-42d", "property": "Seebeck coefficient against doping and temperature", "of": {"carriers": "electrons"}, "method": {"name": "Boltzmann equation at a constant relaxation time, on r²SCAN's bands with spin–orbit coupling and without rVV10", "program": "The DFT code and BoltzTraP2 26.3.1", "known_error": "In our tests on six undoped semimetals at 300 K, it had the wrong sign in four, and missed the measured coefficients by 9 to 177 μV/K. In later tests with the DFT code on ScAs and WSi₂, whose bands overlap by over 1 eV, it had the right signs, and missed their small coefficients by up to 7 μV/K. In our tests on 18 doped crystals with gaps under 1 eV in r²SCAN, it missed 76 measured coefficients by 24 μV/K in the median, and nine in ten by under 100."}, "notes": ["BoltzTraP2 interpolated the bands from 220 k-points that symmetry leaves distinct, and misses further points near the edges by about 3 meV.", "The undoped values hang on the gap, and the coefficient above all on the assumption that electrons and holes have the same relaxation time.", "Each mass is that of one parabolic band with as many electrons and the same conductivity or Seebeck coefficient. Those are of the electrons alone, and count the undoped crystal's own among them.", "The values without an axis are for grains of all orientations side by side.", "While one sign of carrier conducts, the coefficient depends on how the relaxation time changes with energy, and not on its length. The second set of values has scattering in proportion to the density of states, which in doped crystals missed measurements by more, nearly always falling short, and sometimes had the wrong sign.", "Doping only moves the Fermi level in the static crystal's bands, which is crude at 10²¹ per cm³. Phonon drag and polarons are left out, and whether the crystal can be so doped or so heated isn't calculated."], "caution": "Some of these results are doubtful; see the notes after them.", "values": {"net_doping_per_cm3": [1e+18, 1e+19, 1e+20, 1e+21], "seebeck_coefficient_microvolt_per_K": {"300 K": [-66, -36, null, null], "600 K": [-66, -68, null, null], "900 K": [-68, -80, null, null]}, "seebeck_coefficient_with_scattering_by_density_of_states_microvolt_per_K": {"300 K": [-29, -1, null, null], "600 K": [-25, -4, null, null], "900 K": [-20, -9, null, null]}, "seebeck_coefficient_by_axis_microvolt_per_K": {"a": {"300 K": [-72, -37, null, null], "600 K": [-70, -71, null, null], "900 K": [-72, -84, null, null]}, "c": {"300 K": [-59, -33, null, null], "600 K": [-60, -63, null, null], "900 K": [-61, -74, null, null]}}, "conductivity_over_relaxation_time_1e18_per_ohm_m_s": {"300 K": [0.88, 3.4, null, null], "600 K": [1.8, 3.4, null, null], "900 K": [3.2, 4.0, null, null]}, "conductivity_over_relaxation_time_by_axis_1e18_per_ohm_m_s": {"a": {"300 K": [0.71, 3.1, null, null], "600 K": [1.6, 3.1, null, null], "900 K": [2.9, 3.7, null, null]}, "c": {"300 K": [1.2, 4.1, null, null], "600 K": [2.3, 4.0, null, null], "900 K": [3.8, 4.7, null, null]}}, "undoped_seebeck_coefficient_microvolt_per_K": {"300 K": -58, "600 K": -62, "900 K": -65}, "undoped_seebeck_coefficient_with_scattering_by_density_of_states_microvolt_per_K": {"300 K": -47, "600 K": -28, "900 K": -21}, "undoped_seebeck_coefficient_by_axis_microvolt_per_K": {"a": {"300 K": -59, "600 K": -65, "900 K": -70}, "c": {"300 K": -56, "600 K": -57, "900 K": -59}}, "undoped_conductivity_over_relaxation_time_1e18_per_ohm_m_s": {"300 K": 0.69, "600 K": 1.7, "900 K": 3.1}, "undoped_conductivity_over_relaxation_time_by_axis_1e18_per_ohm_m_s": {"a": {"300 K": 0.54, "600 K": 1.5, "900 K": 2.8}, "c": {"300 K": 0.98, "600 K": 2.2, "900 K": 3.7}}, "undoped_carriers_of_each_sign_per_cm3": {"300 K": 9.6e+17, "600 K": 3.7e+18, "900 K": 9.2e+18}, "fermi_level_above_the_conduction_band_bottom_eV": {"300 K": [0.1, 0.31, null, null], "600 K": [0.18, 0.29, null, null], "900 K": [0.25, 0.31, null, null]}, "conductivity_mass_in_electron_masses": {"300 K": [0.045, 0.082, null, null], "600 K": [0.066, 0.086, null, null], "900 K": [0.09, 0.1, null, null]}, "seebeck_mass_in_electron_masses": {"300 K": [0.034, 0.055, null, null], "600 K": [0.045, 0.057, null, null], "900 K": [0.06, 0.067, null, null]}, "highest_power_factor_over_relaxation_time_1e10_W_per_m_K2_s": {"300 K": 0.44, "600 K": 1.7, "900 K": 4.6}, "doping_at_that_power_factor_per_cm3": {"300 K": 6e+18, "600 K": 3e+19, "900 K": 4e+19}, "seebeck_coefficient_at_that_power_factor_microvolt_per_K": {"300 K": -42, "600 K": -48, "900 K": -77}, "gap_of_these_bands_eV": 0.0}, "structure": {"cell": {"a": 6.34, "c": 12.959}, "sites": [["In", "8d", 0.2526, 0.25, 0.125], ["Sn", "4a", 0, 0, 0], ["Se", "4b", 0, 0, 0.5]], "relaxed_in": "r²SCAN+rVV10", "starting_structure": "a calculated one from the Alexandria database"}, "ground_state": {"method": "r²SCAN+rVV10", "program": "dft", "energy_above_hull_meV_per_atom": 54, "magnetic_order": "none"}, "notes_on_the_results": {"notes": ["The undoped crystal's own electrons and holes change the coefficient by 10 μV/K or more up to 10¹⁸ per cm³ at 300 K, up to 10¹⁸ at 600 K and up to 10¹⁹ at 900 K, and the second set's often at heavier doping and lower temperature too. Those values hang on the gap, and on giving electrons and holes the same relaxation time. r²SCAN can close a real gap.", "The bands have next to no gap or overlap, against a gap or overlap of under 0.05 eV without spin–orbit coupling. A narrow gap or an overlap can change much with the method, and these results with it.", "Within 0.3 eV of their bottom, the conduction bands have minima at Γ (one valley).", "If the real crystal has a gap, even HSE06 may leave it too narrow or closed, since the structure was relaxed without one, which can move the bonds that set it.", "A null Seebeck coefficient at one doping is where the Fermi level would lie over 0.5 eV beyond the gap, which wasn't calculated.", "The highest power factor is sought among the dopings of 10¹⁷ to 10²¹ per cm³ that give the coefficient the carriers' own sign, and leave the Fermi level within 0.5 eV of the gap. At 600 and 900 K it is still rising at one of those limits. At 300, 600 and 900 K its coefficient is under 100 μV/K in size, so the carriers' own conduction of heat would leave a poor thermoelectric.", "The remaining notes are on the crystal's structure and ground state.", "The ground state's bands, in r²SCAN+rVV10, touch or overlap only slightly, and that functional can close a real gap."]}, "run_times": {"this_property": ["r²SCAN single point, 2 runs (8 atoms): 5 s (32 k-points) and 19 s (392 k-points) on 4 vCPUs (AMD EPYC).", "r²SCAN single point with band energies, 2 runs (8 atoms, 200 k-points): 9 s (bands at 100 k-points) and 24 s (bands at 280 k-points) on 16 vCPUs (AMD EPYC).", "r²SCAN single point with band energies, 2 runs (8 atoms, 200 k-points, bands at 12 k-points): 10 to 29 s each on 4 vCPUs.", "r²SCAN+SOC single point with band energies, 4 runs (8 atoms, 200 k-points): from 20 s (bands at 20 k-points) to 43 s (bands at 112 k-points) on 16 vCPUs (AMD EPYC), summing to 2.0 min.", "BoltzTraP2, band interpolation and Boltzmann transport (8 atoms, 12 bands, 220 irreducible k-points): 8 s on 4 vCPUs (AMD EPYC).", "BoltzTraP2, band interpolation and search for valleys (8 atoms, 12 bands, 220 irreducible k-points): 8 s on 4 vCPUs (AMD EPYC).", "Together these used 47 vCPU-minutes."]}}